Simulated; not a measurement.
{"formula": "Au3SnP7", "space_group": "P2_1/m", "property": "point defect", "of": {"defect": "P vacancy", "site": ["P", "2e", 0.2635, 0.25, 0.7146]}, "method": {"name": "DD-RSH-CAM supercell at one k-point, with the atoms held where r²SCAN left them after a search in PBEsol, and corrected for its size", "program": "VASP 6.6.1, with our DFT code for the band gap and the permittivities, and pydefect 0.10.1 for the correction"}, "caution": "Some of these results are doubtful; see the notes after them.", "values": {"host_band_gap_eV": 0.39, "stable_charges": [0, -1, -2], "further_charges_may_be_stable": true, "transition_levels": [{"charges": "0/-1", "above_valence_band_eV": null, "below_conduction_band_eV": null}, {"charges": "-1/-2", "above_valence_band_eV": null, "below_conduction_band_eV": null}]}, "structure": {"cell": {"a": 6.331, "b": 11.06, "c": 6.449, "beta": 108.72}, "sites": [["Au", "2e", 0.0715, 0.25, 0.3157], ["Au", "4f", 0.3146, 0.6, 0.6881], ["Sn", "2e", 0.69, 0.25, 0.9585], ["P", "2e", 0.2635, 0.25, 0.7146], ["P", "4f", 0.1653, 0.0788, 0.8337], ["P", "4f", 0.2004, 0.5882, 0.2908], ["P", "4f", 0.2812, 0.0917, 0.195]], "relaxed_in": "r²SCAN", "starting_structure": "a calculated one from the Materials Project"}, "ground_state": {"method": "r²SCAN", "program": "our DFT code", "energy_above_hull_meV_per_atom": 0, "magnetic_order": "none"}, "notes_on_the_results": {"notes": ["Those differ slightly, which adds to the error of any difference between the runs, and can by itself fail a check.", "Charges from +3 to −3 were calculated, in a supercell of 66 atoms whose images lie 10.4 Å apart. There, at one mean-value k-point, away from Γ, VASP relaxed 19 defect structures with PBEsol, and then, with r²SCAN, the best at each charge that the defect held. A relaxation stops, often at its first step in the second functional, once it is predicted to gain under 4 meV more in the first or 8 meV in the second, and that gain is counted. One that runs out of steps may have up to 50 meV left. The size correction (after Kumagai and Oba) uses a static permittivity of 16.7 to 19.2 by axis, from our DFT code's perturbation theory with r²SCAN. That functional gives this crystal a direct gap of only 0.41 eV, so the permittivity is a rough one, from a coarse k-mesh that avoids the points of high symmetry. Of three sites it is on the one that is lowest at a charge of +1, by 0.03 and 0.42 eV in PBEsol. Its other charges were started only there, and on another site its levels may differ. Of the four sites that P has, only three were calculated.", "VASP then ran DD-RSH-CAM on four of the defect's structures and on the perfect cell, with the atoms held. Those are the states that were stable in r²SCAN or might become so, and the hybrid hasn't tested any other charge. The valence-band top is the perfect cell's highest level, moved by r²SCAN's step from its k-point to the true top, and the gap of 0.4 eV is DD-RSH-CAM's by our DFT code. These values leave out spin–orbit coupling, which widens the ground state's gap by 0.02 eV. DD-RSH-CAM's share of exact exchange falls from 100% at short range to 5% at long range, which is the inverse of the crystal's electronic permittivity, and is half way between at 0.4 Å. Where a band edge is made of d levels whose shell isn't full, DD-RSH-CAM's gap can be far too wide: by 1 to 3 eV in the monoxides from MnO to NiO (Liu et al., 2020, J. Phys.: Condens. Matter 32, 015502). In our tests it is 0.7 eV too wide in TiO₂, whose shell is empty, and in LiCoO₂, whose cobalt has no moment, it is 6.5 eV where HSE06 gives 4.2.", "A carrier that is widely spread in r²SCAN isn't shown to be localised in the hybrid. In so small a cell its exchange with itself and the size correction then make its level too deep, so that isn't settled. In our tests such acceptors came out 0.15 to 0.35 eV deeper than measured.", "As the Fermi level rises through the gap, the defect's charge seems to go from 0 to −1, then −2. (0/−1) is shallow: no deeper state of its hole was found, and a hydrogen-like model with a calculated band mass of 0.38 free-electron masses binds it by roughly 0.017 eV. (−1/−2) isn't settled, and came out 0.28 eV above the valence-band top and 0.11 eV below the conduction-band bottom. No positive state was found to be stable in the gap.", "Counting from the valence-band top, the study from r²SCAN's energies, in HSE06's gap of 0.5 eV, has (0/−1) at 0.13 eV; (−1/−2) at 0.15 eV; (−2/−3) at 0.34 eV. That puts (0/−1) 0.34 eV, (−1/−2) 0.32 eV and (−2/−3) 0.14 eV below HSE06's conduction-band bottom.", "At a charge of −1, its 2 nearest P (at first 2.21 Å away) move about 0.1 Å inwards, its nearest Au (at first 2.47 Å away) moves about 0.1 Å outwards, and its nearest Sn (at first 2.65 Å away) moves about 0.25 Å inwards. At a charge of −2, with one unpaired electron, its 2 nearest P (at first 2.21 Å away) move about 0.15 Å inwards, its nearest Au (at first 2.47 Å away) moves about 0.1 Å outwards, and its nearest Sn (at first 2.65 Å away) moves about 0.35 Å inwards.", "That near the conduction-band bottom, and at so high a charge, (−1/−2) may not lie in the gap at all, given the error of the correction for the cell's size.", "The study in r²SCAN has these doubts, which the hybrid hasn't tested. A separate search, for the crystal's doping limits, found this defect lower, with a formation energy at the valence-band top of 1.74 eV at a charge of −1, though perhaps on another site. So a stable charge or a level may be missing or wrong here.", "The remaining notes are on the crystal's structure and ground state.", "In r²SCAN, a gap as narrow as this crystal's is often half the real one, or less."], "on_the_method": {"known_error": "This sort of defect wasn't checked systematically, but donors' levels deeper than 0.1 eV were 0.4 eV from measured ones on average, and anion vacancies' 0.2 eV."}}, "run_times": {"this_property": ["Our DFT code, r²SCAN DFPT permittivity and Born charges with their ground state (22 atoms, 108 k-points, further k-points of its own for the field's response): 4.4 min on 16 vCPUs (AMD EPYC).", "Our DFT code, RPA@r²SCAN dielectric matrix at one q-point with its ground state (22 atoms, 3 k-points, 1,784 empty bands, 150 eV screening cutoff): 61 s on 16 vCPUs (AMD EPYC).", "Our DFT code, DD-RSH-CAM single point (22 atoms, 40 k-points): 2.5 min on 32 vCPUs (AMD EPYC).", "Our DFT code, DD-RSH-CAM's screened stand-in single point with band energies, 3 runs (22 atoms, 40 k-points): from 2.8 min (bands at 9 k-points) to 3.2 min (bands at 4 k-points) on 32 vCPUs (AMD EPYC), summing to 9.1 min.", "Our DFT code, r²SCAN single point (22 atoms, 24 k-points): 18 s on 4 vCPUs (AMD EPYC).", "Our DFT code, HSE06 single point with band energies, 3 runs (22 atoms, 40 k-points): from 3.0 min (bands at 4 k-points) to 4.3 min (bands at 10 k-points) on 32 vCPUs (AMD EPYC), summing to 12 min.", "Our DFT code, r²SCAN single point with band energies (22 atoms, 48 k-points, bands at 4 k-points): 10 s on 16 vCPUs (AMD EPYC).", "Our DFT code, r²SCAN DFPT permittivity and Born charges with their ground state (22 atoms, 18 k-points): 3.5 min on 16 vCPUs (AMD EPYC).", "Our DFT code, r²SCAN DFPT Γ-point phonons with their ground state (22 atoms, 18 k-points): 26 min on 16 vCPUs (AMD EPYC).", "pydefect, finite-size charge corrections, 24 runs: 2 to 3 s each on 4 vCPUs (AMD EPYC), summing to 60 s.", "Its runs, timed or not, include those on the perfect crystal, and the semilocal search for the defect's structures."]}}